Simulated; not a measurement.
{"material": "amorphous Sb₁₀Si₇Te₈₃", "family": "chalcogenide glasses", "design": {"Ge": 0, "As": 0, "Sb": 10, "Si": 7, "Ga": 0, "chalcogens": {"Te": 100}}, "nominal_atomic_percent": {"Sb": 10, "Si": 7, "Te": 83.0}, "method": "One small cell of this glass, which a learned potential quenched from the melt. r²SCAN-D3 in the DFT code relaxed the atoms without spin, in a cell whose volume the potential had set, and HSE06 was run on the result. A gap lies between a cell's highest filled and lowest empty levels at Γ. The gap without tail states leaves about four orbitals per hundred atoms out of each band. The formation energy is from the elements' crystals, with no correction. The quench is many orders of magnitude faster than any real melt's, and the glass has no hydrogen or pores, so a deposited film may be denser or lighter. This composition may crystallise or unmix when it is really melted. In tests r²SCAN-D3 lowered the potential's resting cells by 20 to 75 meV/atom, so the potential's structures are approximate. No glass with Sb and without Ge was compared with measurements. In such selenides this potential has given Sb four Se at 2.72 Å, where measured Ge–Ga–Sb–Se glasses have three at 2.58 Å, so this network may be its artefact.", "check_against_measurements": "None of these values has been checked against measurements.", "atoms_in_the_cell": {"Sb": 8, "Si": 5, "Te": 66}, "shows_crystalline_order": false, "formation_energy_ev_per_atom": 0.06, "r2scan_gap_ev": 0.303, "r2scan_gap_without_tail_states_ev": 1.044, "hse06_gap_ev": 0.426, "hse06_gap_without_tail_states_ev": 1.336, "relaxation": {"converged": true, "steps": 21, "energy_change_ev": -3.931, "largest_force_left_ev_per_angstrom": 0.049}, "structure_from_the_learned_potential": {"cubic_cell_side_angstrom": 14.106, "positions_angstrom": {"Sb": [[12.131, 5.07, 6.946], [10.984, 12.32, 13.014], [10.527, 1.28, 7.279], [10.261, 6.541, 1.782], [3.284, 8.87, 12.339], [4.482, 2.757, 6.813], [5.287, 6.498, 8.912], [6.252, 11.08, 0.472]], "Si": [[12.25, 9.055, 6.664], [1.936, 10.841, 9.341], [7.686, 0.345, 13.344], [0.094, 9.447, 9.808], [13.502, 14.021, 0.719]], "Te": [[3.778, 0.76, 8.727], [1.728, 12.72, 11.024], [7.678, 1.11, 6.633], [2.97, 3.737, 3.122], [0.357, 2.608, 6.472], [8.443, 3.948, 13.855], [7.808, 10.076, 7.65], [6.307, 13.777, 2.99], [8.439, 1.478, 3.35], [6.355, 7.801, 6.462], [6.167, 8.506, 13.264], [10.986, 6.357, 11.5], [14.01, 9.172, 12.321], [9.577, 13.902, 0.828], [12.561, 7.772, 2.89], [7.287, 11.842, 4.978], [2.234, 4.283, 7.696], [6.444, 3.953, 8.638], [13.131, 3.273, 10.318], [13.358, 13.772, 4.603], [5.557, 1.096, 0.394], [8.482, 5.198, 5.325], [4.665, 5.817, 4.841], [8.674, 2.115, 11.782], [1.305, 2.958, 13.979], [4.232, 12.77, 6.967], [1.865, 2.517, 11.307], [13.796, 6.284, 12.041], [14.038, 5.716, 1.139], [10.439, 7.368, 7.128], [2.624, 7.957, 3.599], [1.623, 11.815, 7.016], [0.415, 7.074, 9.01], [6.0, 7.065, 1.574], [8.044, 8.332, 3.183], [5.005, 10.284, 4.478], [12.496, 1.363, 2.57], [8.236, 9.348, 10.318], [8.851, 10.499, 1.604], [0.4, 7.955, 6.318], [3.404, 12.006, 2.9], [3.18, 1.327, 4.464], [13.552, 1.03, 8.711], [10.806, 3.758, 4.761], [2.639, 6.798, 1.062], [7.328, 13.773, 9.031], [7.826, 6.613, 10.199], [11.514, 10.092, 4.475], [0.334, 4.407, 3.792], [1.892, 0.357, 0.864], [5.249, 4.736, 12.882], [7.116, 12.296, 12.146], [12.798, 11.624, 0.977], [10.177, 8.101, 13.52], [6.631, 3.728, 3.863], [12.265, 10.622, 8.686], [4.149, 9.729, 9.725], [1.201, 10.277, 2.796], [10.837, 12.944, 5.408], [10.04, 13.682, 9.547], [3.05, 11.666, 13.246], [12.614, 0.43, 12.523], [11.127, 3.983, 0.603], [3.221, 5.876, 11.358], [4.792, 2.163, 11.821], [10.483, 3.833, 8.962]]}}, "structure_relaxed_by_dft": {"cubic_cell_side_angstrom": 14.106, "positions_angstrom": {"Sb": [[12.248, 4.882, 7.065], [10.94, 12.381, 13.095], [10.496, 0.88, 7.25], [10.397, 6.564, 1.749], [3.283, 9.146, 12.67], [4.135, 2.331, 6.262], [4.41, 6.697, 9.097], [6.432, 11.224, 0.433]], "Si": [[12.094, 8.747, 6.651], [1.683, 10.697, 9.282], [7.646, 0.401, 13.328], [14.065, 9.214, 9.653], [13.308, 0.196, 0.649]], "Te": [[3.946, 0.19, 8.355], [0.73, 12.221, 11.047], [7.678, 1.334, 6.617], [3.181, 3.151, 3.314], [14.044, 2.11, 5.99], [8.911, 3.746, 14.106], [7.962, 10.794, 7.95], [6.411, 0.195, 2.921], [8.513, 1.918, 3.749], [6.592, 8.538, 6.764], [6.157, 8.69, 13.368], [10.962, 6.401, 11.723], [14.038, 9.479, 12.17], [9.389, 13.785, 0.928], [12.774, 7.674, 2.859], [7.053, 12.461, 5.316], [1.937, 3.87, 7.205], [5.653, 4.025, 8.695], [13.471, 2.789, 9.881], [13.034, 13.758, 4.422], [5.75, 1.557, 0.422], [8.691, 5.826, 5.687], [4.952, 6.034, 5.729], [8.811, 2.121, 11.837], [1.543, 2.927, 13.414], [4.02, 12.171, 6.456], [2.556, 1.864, 11.041], [13.683, 6.448, 12.173], [0.311, 5.323, 1.513], [10.465, 7.11, 7.706], [2.669, 8.072, 3.663], [1.3, 11.586, 6.958], [0.22, 6.759, 9.158], [6.586, 6.701, 1.779], [8.527, 8.32, 3.1], [5.819, 10.03, 4.474], [12.258, 1.877, 2.279], [7.964, 9.39, 10.383], [8.969, 10.855, 1.677], [0.222, 7.635, 6.349], [3.718, 11.674, 2.102], [2.823, 0.629, 4.417], [13.851, 0.476, 8.367], [10.738, 4.113, 4.768], [2.82, 6.659, 1.335], [6.859, 0.028, 9.152], [7.151, 6.788, 9.789], [11.451, 9.745, 4.428], [1.036, 4.659, 4.305], [1.676, 0.649, 0.837], [5.242, 4.829, 12.94], [7.024, 12.441, 12.035], [12.795, 11.856, 1.059], [10.192, 8.256, 13.573], [6.616, 4.632, 3.921], [12.144, 10.467, 8.518], [4.022, 9.927, 9.955], [1.446, 10.486, 3.129], [10.539, 12.885, 5.214], [9.792, 13.574, 9.543], [2.971, 11.881, 13.508], [12.466, 0.548, 12.413], [11.673, 3.769, 0.154], [3.157, 5.896, 11.539], [5.399, 2.525, 11.11], [10.883, 3.544, 9.174]]}}, "run_times": ["a learned potential's quench at 0.5 K/ps in LAMMPS, 4 melts to a run, 4 runs (400 atoms): 3,773 to 4,856 s each on 4 vCPUs (AMD EPYC, Intel Xeon).", "a learned potential's quench of 6 small cells in LAMMPS (81 atoms): 217 s on 4 vCPUs (AMD EPYC).", "r²SCAN-D3 relaxation, 6 runs (79 to 81 atoms): 189 to 1,057 s each on 16 vCPUs (AMD EPYC, Intel Xeon).", "r²SCAN-D3 single point, 6 runs (79 to 81 atoms): 9 to 27 s each on 16 vCPUs (AMD EPYC, Intel Xeon).", "HSE06 single point, 6 runs (79 to 81 atoms): 24 to 91 s each on 16 vCPUs (AMD EPYC, Intel Xeon)."]}